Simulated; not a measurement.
{"formula": "Sr2CaAg9", "space_group": "R-3m", "property": "electric field gradients and quadrupole couplings", "method": {"name": "r²SCAN", "program": "dft", "known_error": "In our tests on 74 crystals, 83 quadrupole couplings of various elements lay typically 10% from the measured ones, and within 25% four times in five, though small ones can be far off."}, "notes": ["The gradients are for atoms at rest. Vzz is the tensor's principal value of largest size. A coupling is the size of eQVzz/h, for the isotope's tabulated quadrupole moment Q (Stone, IAEA, INDC(NDS)-0833, 2021). A site's number counts its element's sites in the structure's order."], "caution": "Some of these results are doubtful; see the notes after them.", "values": {"sites": {"Sr": {"Vzz_1e21_V_per_m2": -0.45, "asymmetry": 0.0, "isotope": "87Sr", "quadrupole_coupling_size_MHz": 3.33, "highest_NQR_line_MHz": 0.554}, "Ca": {"Vzz_1e21_V_per_m2": 2.25, "asymmetry": 0.0, "Vzz_axis": "along c", "isotope": "43Ca", "quadrupole_coupling_size_MHz": 2.22, "highest_NQR_line_MHz": 0.476}, "Ag1": {"Vzz_1e21_V_per_m2": -11.4, "asymmetry": 0.0}, "Ag2": {"Vzz_1e21_V_per_m2": -6.3, "asymmetry": 0.0}, "Ag3": {"Vzz_1e21_V_per_m2": -7.82, "asymmetry": 0.94}}}, "structure": {"cell": {"a": 5.722, "c": 28.262}, "sites": [["Sr", "6c", 0, 0, 0.1394], ["Ca", "3a", 0, 0, 0], ["Ag", "3b", 0, 0, 0.5], ["Ag", "6c", 0, 0, 0.3328], ["Ag", "18h", 0.1665, 0.8335, 0.2518]], "relaxed_in": "r²SCAN", "starting_structure": "a calculated one from the Alexandria database"}, "ground_state": {"method": "r²SCAN", "program": "dft", "energy_above_hull_meV_per_atom": 42, "magnetic_order": "none"}, "notes_on_the_results": {"notes": ["At Sr, Ag1, Ag2 and Ag3, a coarser mesh of k-points may change the gradient by up to a quarter, or by 0.04 × 10²¹ V/m² where it is small.", "Where the asymmetry is near 1, Vzz's sign and axis say little."]}, "run_times": {"this_property": ["r²SCAN single point with electric field gradients (12 atoms, 864 k-points): 12 s on 16 vCPUs (AMD EPYC).", "r²SCAN single point with electric field gradients (12 atoms, 392 k-points): 19 s on 4 vCPUs (AMD EPYC).", "Together these used 4.5 vCPU-minutes."]}}